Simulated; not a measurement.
{"formula": "HoTmO2(CN2)", "space_group": "P3m1", "property": "band gap", "method": {"name": "HSE06, without phonons or spin–orbit coupling", "program": "our DFT code", "known_error": "In our tests on crystals other than halides to which it gave 4 to 6 eV, HSE06 missed 14 measured band gaps by 0.4 eV on average, nearly always too narrow, and 28 edges of absorption by as much, either way."}, "notes": ["Real 4f levels can lie within the gap, and absorb light below it.", "Coordinates of k are in the reciprocal axes of the conventional cell.", "The remaining notes are on the crystal's structure and ground state.", "Ho and Tm are calculated as trivalent, with their 4f electrons held in the core, so those moments and levels are left out. Their PAW files are pslibrary's, regenerated with an added f projector that was set by agreement with VASP.", "Tm's empty 4f level may really lie below the conduction band, and narrow the gap."], "structure": {"cell": {"a": 3.654, "c": 8.107}, "sites": [["Ho", "1a", 0, 0, 0], ["Tm", "1b", "1/3", "2/3", 0.3524], ["C", "1c", "2/3", "1/3", 0.6751], ["O", "1a", 0, 0, 0.281], ["O", "1b", "1/3", "2/3", 0.0761], ["N", "1c", "2/3", "1/3", 0.5239], ["N", "1c", "2/3", "1/3", 0.8265]], "relaxed_in": "r²SCAN", "starting_structure": "a calculated one from the Open Quantum Materials Database"}, "values": {"band_gap_eV": 5.24, "gap_type": "direct", "valence_top_at": "Γ", "conduction_bottom_at": "Γ", "least_direct_gap_eV": 5.24}, "ground_state": {"method": "r²SCAN", "program": "our DFT code", "energy_above_hull_meV_per_atom": 1, "band_gap_eV": 4.41, "magnetic_order_without_4f_moments": "none"}, "notes_on_the_results": {"notes": ["The valence bands are as high at a point near k = (0.05, 0, 0.11), to within 0.01 eV."]}, "run_times": {"this_property": ["Our DFT code, HSE06 single point with band energies (7 atoms, 75 k-points, bands at 5 k-points): 51 s on 16 vCPUs (Intel Xeon)."]}}